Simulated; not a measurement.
{"formula": "CrVF5", "space_group": "C2/c", "property": "refractive index and optical absorption", "method": {"name": "r²SCAN+U by independent particles, moved to HSE06's gap, without excitons, local fields, phonons or spin–orbit coupling", "program": "dft", "known_error": "We have no test on magnets, and in our tests on 54 other crystals with direct gaps over 1.2 eV, it missed the refractive index measured below the gap by 3% on average."}, "notes": ["HSE06 can hold up moments and open a false gap in a compound that is really a metal, as many with one d electron or a mixed valence are.", "The onsets share the error of HSE06's gap. In our tests on 44 magnetic insulators of 3d metals, HSE06 missed the measured gap, mostly an edge of absorption, by 0.7 eV on average, and was usually too wide.", "The remaining notes are on the crystal's structure and ground state.", "In our tests on five chlorides and bromides, the gap in r²SCAN with a U was up to 1.5 eV too narrow. We have tested no fluoride, whose gap may be several eV too narrow.", "r²SCAN+U can choose the wrong magnetic order, or give one to a crystal that really has none."], "caution": "Some of these results are doubtful; see the notes after them.", "values": {"refractive_index_at_long_wavelengths": 1.59, "electronic_permittivity": 2.54, "refractive_index_at_589_nm": 1.68, "refractive_index_at_589_nm_by_polarisation": {"nearly perpendicular to the bc plane": 1.59, "at 6° from c": 1.61, "along b": 1.84}, "birefringence_at_long_wavelengths": 0.141, "birefringence_at_589_nm": 0.243, "abbe_number": null, "onset_of_direct_absorption_at_1_per_μm_eV": 2.28, "onset_above_band_gap_eV": 0.0, "onset_of_direct_absorption_at_10_per_μm_eV": 3.52, "direct_absorption_at_589_nm_per_μm": 0, "efficiency_of_an_ideal_solar_cell_0.5_μm_thick_by_direct_absorption_percent": 12.3}, "structure": {"cell": {"a": 8.603, "b": 6.305, "c": 7.544, "beta": 116.8}, "sites": [["Cr", "4e", 0, 0.4599, 0.25], ["V", "4a", 0, 0, 0], ["F", "4e", 0, 0.1135, 0.25], ["F", "8f", 0.0255, 0.2925, 0.9555], ["F", "8f", 0.2466, 0.0388, 0.6367]], "relaxed_in": "r²SCAN+U (U = 1 eV on Cr and 1 eV on V)", "starting_structure": "a calculated one from the Alexandria database"}, "ground_state": {"method": "r²SCAN+U", "program": "dft", "energy_above_hull_meV_per_atom": 68, "magnetic_order": "antiferromagnetic"}, "notes_on_the_results": {"notes": ["Every transition is moved up by 1.63 eV, which makes the least direct gap 2.28 eV, as in HSE06. That is also its band gap.", "The transition across r²SCAN+U's least direct gap is forbidden or nearly so: its Kane energy 2|p|²/m is under 0.01 eV. No transition at that point up to 3.0 eV higher has a mean Kane energy of 1 eV.", "Some polarisation reaches 1 per μm at 2.28 eV, but from 2.97 to 3.41 eV none does, and only at 4.66 eV do they all. The first polarisation lies along b and the last nearly perpendicular to the bc plane, 90° apart. In between, the strongest absorption falls back to 0.00 per μm, at 3.17 eV.", "Up to 9 eV, the mean ε₂, smoothed by 0.1 eV, has 7 peaks, of which the lowest in energy and the most prominent are 0.58 at 2.4 eV, 0.77 at 4.4 eV, 0.90 at 5.0 eV and 1.1 at 7.5 eV.", "The mean index doesn't rise from 656 nm to 486, where it is 1.65 and 1.54, so it has no Abbe number.", "Sunlight (AM1.5G) offers 9.3 mA/cm² above the band gap of 2.28 eV, of which a film 500 nm thick on a mirror, with no reflection at its front, absorbs 6.8. With only the radiative loss of a perfect absorber with that gap, a film's efficiency would be 12.3%. That is as uncertain as the absorption near the edge.", "The shift exceeds the gap that it corrects, so the strength of the absorption near the edge is uncertain. Where that absorption is strong, the index is uncertain too, even at long wavelengths. In a magnet one shift for all transitions is crude, and those within an ion's own shell, which colour many such crystals, are missing.", "A weaker band lies below the main absorption, and the onset at 1 per μm may be either's.", "The remaining notes are on the crystal's structure and ground state.", "Another structure of this formula, one built by analogy in space group C2/c too but with its atoms arranged differently, lies 12 meV per atom below the crystal."]}, "run_times": {"this_property": ["HSE06 single point with band energies (28 atoms, 24 k-points, bands at 7 k-points, spin-polarised): 1.7 min on 16 vCPUs (AMD EPYC).", "r²SCAN+U single point with independent-particle optics (28 atoms, 120 k-points, 60-point k-mesh for the optics, 245 bands, k·p interpolation between the k-points, spin-polarised): 79 s on 16 vCPUs (AMD EPYC).", "r²SCAN+U single point with independent-particle optics (28 atoms, 120 k-points, 1 k-point for the optics, 76 empty bands, spin-polarised): 64 s on 16 vCPUs (AMD EPYC).", "Together these used 66 vCPU-minutes."]}}